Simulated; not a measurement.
{"step": "SiCl3I* → SiCl2I* + Cl*", "face": "tetragonal MoSi₂(110)", "about": "Part of a network of reactions for the thermal atomic layer deposition of MoSi2 on itself. The slab was cut from the crystal at rev-vdW-DF2's lattice (a = 3.215, c = 7.867 Å), and is 6.8 Å thick, with its lowest 50% of atoms held and Mo and Si outermost. In rev-vdW-DF2 its surface energy is 8% above that of the lowest face that was tried, (112), at chemical potentials midway between those of the film's equilibria with its two neighbouring solids. In rev-vdW-DF2's tests of this slab with Cl, CO and an adatom, a finer k-mesh than the energies' moved an energy of adsorption by up to 0.005 eV (0.2%), a wider cell (where the site was the same) by 0.007 eV (0.3%), and more held layers by 0.04 eV (2.1%), where the percentages are of those energies' mean size. The film is taken to be this form of the crystal, though it may grow in another, or be amorphous.", "method": "Plane-wave PAW DFT in our DFT code. rev-vdW-DF2 made the structures and vibrations, from starts that learned potentials proposed, and r²SCAN+rVV10, optB88-vdW and RPBE are single points on those structures. optB88-vdW is close kin to rev-vdW-DF2, so their agreement shows little, and RPBE has no dispersion, so it binds large fragments too weakly. A star marks what is adsorbed. Each fragment is alone in its cell on a clean face, where a film that grows is crowded and rough. Energies are electronic, with no zero-point energy unless they say so. The slab is Mo28Si56, with its lowest 42 atoms held, in a cell of 1.25 nm² by 25 Å, with a dipole correction. Its k-mesh is 2×2 shifted for structures and 3×3 for energies, which are extrapolated from a Gaussian smearing of 0.2 eV. Each energy had a search for lower electronic states. rev-vdW-DF2's also tested for a magnet, and the other methods have spin only where it found one. Wavenumbers are with the slab held still, so by the reduced mass the stretch of a bond to one of its atoms is too low, by up to about half where that atom is much the lighter. Reactants and products are each at their lowest found, and apart, from runs that aren't among those timed here. For a metal complex that any cycle doses, a whole silane, H2, O2, O3 and N2O, that is only among the forms in which it lands from the gas. Free molecules and solids were relaxed in rev-vdW-DF2 too, in cells and meshes of their own, and each method has one cutoff for them and the slab. Atoms count as bonded within 1.22 times the sum of their covalent radii plus 0.1 Å, and hollows of different stacking aren't told apart.", "search": "The learned potential PET-MAD began 18 scans and 40 guesses with the bonds half made, and refined the lowest, which it also tried at 24 other places. Another learned potential climbed from 32 copies of the lowest tops. DFT tried 4 of the lowest paths, and a lower one may exist. Moves between sites and conformers are taken to be faster than the step. One calculator jumped between all these structures, which is the likely cause of any warning on its trajectory's energy.", "known_errors": ["Against 15 barriers of small molecules on Ru, Rh, Ir and NiAl, derived from measurements (three are those of functionals that match molecular beams, one of them RPBE), the mean absolute error was 0.41 eV (46% of the mean size) in rev-vdW-DF2, 0.50 (55%) in r²SCAN+rVV10, 0.35 (39%) in optB88-vdW and 0.16 (18%) in RPBE. On average rev-vdW-DF2 put the 7 from the gas 0.56 eV (77%) too low, the 5 splittings on the surface 0.29 eV (31%) too low and the 3 recombinations 0.28 eV (22%) too high. In rev-vdW-DF2, 29 differences between them of over 0.2 eV (0.87 on average) were 58% off, and 86% had the right sign. So rev-vdW-DF2 missed our pass mark (0.2 eV and 25%, with differences under 50% off and 85% right in sign). RPBE met it. Trends between faces are barely tested. No measured case had a halogen, a precursor or a large ligand, or was on Mo or a silicide.", "A random 162 steps were searched again on PET-MAD alone, about three times as hard and from another seed. In rev-vdW-DF2 its top was over 0.1 eV lower (about 14% of a typical barrier) in 24, and that much higher in 11. Only 10 of the lower ones were converged saddles that lead to the products, and those were at most 0.5 eV lower.", "As a test of the program alone, VASP made r²SCAN+rVV10 single points on the same structures for 1099 steps of smaller fragments without spin. Its barriers differed from our DFT code's by a mean 0.004 eV (0.6% of their mean size), and by at most 0.03."], "outcome": "The top is a saddle that was converged on DFT's forces, with a negative curvature along its mode. DFT relaxations from its two sides gave the structures before and after it. Those could stop at 0.05 eV/Å, so either may be a shelf and no true minimum.", "top_above_the_reactants_eV": {"rev-vdW-DF2": 0.31, "r²SCAN+rVV10": 0.31, "optB88-vdW": 0.31, "RPBE": 0.31, "range": "0.00 eV, 0% of their mean size (0.00 eV without RPBE)"}, "top_above_the_free_molecule_eV": {"rev-vdW-DF2": -1.99, "r²SCAN+rVV10": -1.82, "optB88-vdW": -2.01, "RPBE": -0.45, "range": "1.56 eV, 100% of their mean size (0.19 eV without RPBE)", "signs": "agree"}, "reaction_energy_eV": {"rev-vdW-DF2": -0.63, "r²SCAN+rVV10": -0.64, "optB88-vdW": -0.6, "RPBE": -0.66, "range": "0.06 eV, 9% of their mean size (0.04 eV without RPBE)", "signs": "agree"}, "rates": {"about": "By transition-state theory, at kT/h over the highest in free energy of the top and the two sides, with no tunnelling, diffusion or count of equivalent paths. Where two fragments meet, a constant is per site, and is to be multiplied by both coverages. The adsorbate's atoms vibrate harmonically on a rigid slab, with imaginary modes and those under 50 cm⁻¹ raised to that, which understates the entropy of what is loosely bound.", "°C": [200, 300, 400], "forward": {"rev-vdW-DF2_zero_point_change_to_the_top_eV": 0.0, "rev-vdW-DF2_prefactor_over_the_top_at_300_°C_per_s": "2.8e+12", "log10_rate_constant_per_s": {"rev-vdW-DF2": [9.1, 9.7, 10.1], "r²SCAN+rVV10": [9.2, 9.8, 10.2], "optB88-vdW": [9.1, 9.7, 10.1], "RPBE": [9.2, 9.8, 10.2], "range": [0.1, 0.1, 0.1], "range_without_RPBE": [0.1, 0.1, 0.1]}}, "backward": {"rev-vdW-DF2_zero_point_change_to_the_top_eV": 0.01, "rev-vdW-DF2_prefactor_over_the_top_at_300_°C_per_s": "1.7e+12", "log10_rate_constant_per_s": {"rev-vdW-DF2": [2.1, 3.9, 5.1], "r²SCAN+rVV10": [2.1, 3.9, 5.1], "optB88-vdW": [2.4, 4.1, 5.3], "RPBE": [1.9, 3.7, 5.0], "range": [0.5, 0.4, 0.3], "range_without_RPBE": [0.3, 0.2, 0.2]}}, "from_the_gas": {"about": "Of an ideal gas that is trapped at every collision, and then either leaves or takes this step, on 15 sites a nm².", "collisions_per_site_and_s_at_10_Pa": [5000.0, 4500.0, 4200.0], "log10_chance_per_collision": {"rev-vdW-DF2": [0.0, 0.0, 0.0], "r²SCAN+rVV10": [0.0, 0.0, 0.0], "optB88-vdW": [0.0, 0.0, 0.0], "RPBE": [-0.3, -0.8, -1.2], "range": [0.3, 0.8, 1.2], "range_without_RPBE": [0.0, 0.0, 0.0]}}}, "in_rev-vdW-DF2": {"apart": {"SiCl3I*": "Si to 1 Si; Cl to 1 Mo (×2); I to 1 Mo", "Cl*": "Cl to 1 Mo", "SiCl2I*": "Cl to 1 Mo; Si to 1 Mo and 1 Si; I to 1 Mo"}, "along_the_path": {"before": {"eV_against_the_top_on_the_structures_mesh": -0.33, "parting_Si2–Cl4_Å": 2.37, "bonded": "Si to 1 Si; Cl to 1 Mo (×2); I to 1 Mo"}, "top": {"eV_against_the_top_on_the_structures_mesh": 0.0, "parting_Si2–Cl4_Å": 3.9, "bonded": "Si to 1 Si; Cl to 1 Mo (×2); I to 1 Mo"}, "after": {"eV_against_the_top_on_the_structures_mesh": -0.04, "parting_Si2–Cl4_Å": 4.2, "bonded": "Si to 1 Si; Cl to 1 Mo; Cl to 1 Mo and 1 Si; I to 1 Mo"}}, "at_the_top": {"bonds_to_the_slab_Å": {"Si2–Si(s)": [2.35], "Cl3–Mo(s)": [2.64], "Cl4–Mo(s)": [2.51], "I5–Mo(s)": [2.92]}, "own_bonds_Å": {"Cl1–Si2": 2.06, "Si2–Cl3": 2.19, "Si2–I5": 2.63}, "bader_charge_e": -1.01, "bader_charges_e": {"Cl1": -0.7, "Si2": 1.31, "Cl3": -0.69, "Cl4": -0.59, "I5": -0.34}, "work_function_eV": {"clean": 4.45, "with_it": 4.78}, "d_band_centre_of_the_bonded_atoms_when_clean_eV": -0.11, "largest_move_of_a_slab_atom_Å": 0.15, "wavenumbers_cm-1": "32i 32 42 60 69 86 103 104 120 166 206 231 279 382 529", "structure_Å": "Cl1 0.00 0.00 4.12; Si2 -0.70 0.98 2.45; Cl3 0.45 2.84 2.55; Cl4 0.38 -2.77 2.25; I5 -3.25 1.41 2.86; Si(s) -0.83 0.63 0.12; Mo(s) 0.85 2.75 -0.06; Mo(s) 0.02 -1.82 -0.04; Mo(s) -3.45 1.24 -0.05"}}, "run_times": ["a search for a fragment's poses with the learned potential PET-MAD (89 atoms): 793 s on 16 vCPUs (AMD EPYC).", "a search for a step's saddles with the learned potential PET-MAD (89 atoms): 1,820 s on 16 vCPUs (AMD EPYC).", "rev-vdW-DF2 search for a saddle and its ends in our DFT code, with the learned potential PET-MAD choosing the steps, 2 runs (89 atoms): 359 to 662 s each on 16 vCPUs (AMD EPYC).", "rev-vdW-DF2 relaxation of a slab in our DFT code (84 atoms): 23 s on 16 vCPUs (AMD EPYC).", "rev-vdW-DF2 single point on a slab in our DFT code, with a search for lower electronic states, 3 runs (84 to 89 atoms): 23 to 706 s each on 16 vCPUs (AMD EPYC, Intel Xeon).", "r²SCAN+rVV10 single point on a slab in our DFT code, with a search for lower electronic states, 2 runs (84 to 89 atoms): 89 to 278 s each on 16 vCPUs (AMD EPYC, Intel Xeon).", "optB88-vdW single point on a slab in our DFT code, with a search for lower electronic states, 2 runs (84 to 89 atoms): 34 to 59 s each on 16 vCPUs (AMD EPYC, Intel Xeon).", "RPBE single point on a slab in our DFT code, with a search for lower electronic states, 2 runs (84 to 89 atoms): 37 to 60 s each on 16 vCPUs (AMD EPYC, Intel Xeon).", "searches for saddles and their ends with a learned potential, and not DFT (89 atoms): 17 s on one shared H100.", "rev-vdW-DF2 force constants of an adsorbate by finite differences in our DFT code (89 atoms): 1,116 s on 16 vCPUs (Intel Xeon)."]}